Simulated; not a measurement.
{"material": "amorphous Bi₅₄Ti₂₇Zn₁₉ oxide", "family": "optical oxide films and glasses", "design": {"base": "Bi", "second": "Ti", "second_percent": 27, "third": "Zn", "third_percent": 19, "fourth": null, "fourth_percent": 0}, "nominal_atomic_percent": {"Bi": 21.26, "O": 60.63, "Ti": 10.63, "Zn": 7.48}, "method": "One cell of this glass, which learned potentials quenched from the melt and DFT then relaxed. One cell's values scatter about the glass's. Springs kept the hot anions from pairing. So fast a quench leaves more disorder than a real glass has, and the composition may really crystallise or unmix. VASP then calculated the cells in r²SCAN+rVV10 at one k-point, without spin. A cell counts as relaxed if no force is over 0.15 eV/Å. A learned potential proposes how the ions follow a strain or a field, and directions in which it slides are pinned. That can leave one cell's modulus a fifth too high. The moduli are Voigt's averages, an upper bound. Neighbours are counted within 1.32 times the cation's usual distance to its three nearest anions, and their means are over the cations. The mean bond length averages each kind of bond's median. The formation energy is from the elements' crystals and molecules, whose runs had their own cutoff and k-meshes, with no correction. The electrons' responses are plain r²SCAN's. ε∞ and the Born charges are from our DFT code, by perturbation theory on a 3×3×3 mesh, and the ions' part of κ from its r²SCAN+rVV10 forces at one k-point. For the charges and the ions' part, our DFT code first relaxed each cell's atoms and volume again, in r²SCAN+rVV10. ε∞, the other values and any relaxed structure shown are of the cells as VASP had relaxed them. The spectrum is VASP's, of independent electrons on a 2×2×2 mesh, with the empty bands raised by HSE06's shift. Tauc's line is fitted where α is 30,000 to 200,000 per cm, and no gap is given where it ends well below the cells' lowest transitions. The index is at 633 nm, from our DFT code's ε∞, with that spectrum's dispersion.", "check_against_measurements": {"summary": "Against measurements on dense films and bulk glasses of oxides and oxynitrides, this method's mean error, and its root-mean-square error in a change, were: density 1% low and 5% (45 cases); Young's modulus 18% low and 21% (29 cases); index 1% high and 3% (34 cases); dielectric constant κ 3% low and 37% (76 cases); Tauc gap 13% low and 23% (31 cases, and 1 with no value). Over amorphous materials of all sorts, they were 1% high and 2% for 50 bond lengths, and 1% high and 13% for 53 coordination numbers. No formation energy or thermal conductivity was compared. Those cases had ε∞, the Born charges and the forces from VASP, so the index and κ with our DFT code's haven't been compared with measurements.", "properties": {"density": {"bar": "met", "least_change_taken_as_resolved": "12%"}, "Young's modulus": {"bar": "missed, with an error in a change of 21% (23% among films), against a bar of 11% and 64% for predicting no change", "least_change_taken_as_resolved": "26%"}, "refractive index": {"bar": "missed, with an error in a change of 4.1% among films, against a bar of 3.5% and 19% for predicting no change", "least_change_taken_as_resolved": "7%"}, "dielectric constant κ": {"bar": "missed, with an error in a change of 37% (45% among films), against a bar of 15% and 90% for predicting no change", "least_change_taken_as_resolved": "57%"}, "Tauc gap": {"bar": "missed, with an error in a change of 23%, against a bar of 9% and 39% for predicting no change", "least_change_taken_as_resolved": "26%"}, "mean bond length": {"bar": "missed, with an error in a change of 2.7% among films, against a bar of 2% and 22% for predicting no change", "least_change_taken_as_resolved": "4%"}, "mean coordination number": {"bar": "missed, with an error in a change of 13% (15% among films), against a bar of 10% and 69% for predicting no change", "least_change_taken_as_resolved": "17%"}}}, "atoms_in_the_cell": {"Bi": 22, "O": 63, "Ti": 11, "Zn": 8}, "density_g_per_cm3": 7.201, "youngs_modulus_gpa": 71.168, "mean_coordination": 5.098, "mean_bond_length_angstrom": 2.145, "formation_energy_ev_per_atom": -1.982, "static_dielectric_constant": 28.562, "refractive_index": 2.383, "tauc_gap_ev": 3.494, "bulk_modulus_gpa": 57.542, "shear_modulus_gpa": 27.502, "electronic_dielectric_constant": 5.309, "hse06_gap_between_levels_at_gamma_ev": 3.397, "failures": [], "structure_from_the_learned_potential": {"cubic_cell_side_angstrom": 11.67, "positions_angstrom": {"Bi": [[1.375, 8.186, 8.013], [3.108, 4.915, 5.276], [11.109, 5.311, 6.671], [6.889, 2.987, 6.764], [9.696, 9.15, 7.692], [5.861, 8.958, 10.23], [7.452, 7.292, 5.606], [5.679, 11.412, 1.332], [5.981, 0.475, 9.36], [7.928, 2.411, 0.85], [9.587, 8.148, 2.431], [3.391, 3.081, 1.297], [3.668, 8.143, 3.26], [9.148, 2.081, 4.528], [11.011, 0.289, 10.769], [7.291, 10.615, 4.804], [4.425, 5.708, 8.758], [2.015, 2.437, 9.358], [2.285, 8.307, 11.607], [6.304, 4.645, 3.532], [1.527, 11.233, 2.377], [0.171, 8.745, 4.819]], "O": [[9.942, 4.511, 5.086], [5.443, 10.149, 8.288], [4.949, 9.291, 5.481], [4.233, 3.718, 3.794], [4.613, 9.233, 1.747], [9.92, 1.538, 9.47], [4.011, 7.667, 8.086], [10.847, 1.546, 1.951], [0.115, 9.875, 7.208], [11.366, 10.202, 2.633], [11.47, 1.892, 4.605], [0.732, 8.818, 10.225], [1.238, 0.373, 9.579], [1.936, 5.678, 9.613], [0.145, 3.456, 10.424], [8.787, 6.798, 7.211], [2.656, 1.833, 11.373], [1.824, 1.425, 7.202], [1.986, 7.837, 2.023], [6.659, 2.721, 4.63], [5.867, 6.533, 1.775], [9.838, 8.723, 5.432], [7.553, 5.954, 10.917], [4.325, 1.215, 2.037], [11.006, 7.645, 8.443], [8.574, 3.89, 2.798], [8.82, 4.509, 8.741], [6.207, 5.569, 5.469], [10.652, 5.838, 10.366], [8.672, 0.079, 3.66], [2.248, 5.686, 3.371], [1.875, 2.383, 2.567], [8.478, 6.521, 3.947], [8.884, 7.915, 9.727], [8.537, 1.743, 6.512], [0.993, 7.19, 6.078], [7.214, 9.007, 0.331], [11.171, 3.371, 7.768], [2.787, 10.119, 7.19], [7.405, 10.325, 9.833], [2.654, 9.962, 3.748], [3.89, 3.38, 6.836], [6.456, 6.417, 8.5], [3.858, 1.122, 8.88], [10.137, 10.299, 9.812], [1.673, 4.822, 0.814], [5.707, 1.26, 6.989], [10.029, 8.599, 0.252], [11.424, 4.477, 2.69], [6.326, 3.882, 0.869], [5.729, 11.547, 3.78], [0.529, 6.942, 0.216], [7.326, 9.016, 3.471], [9.51, 6.185, 1.642], [4.753, 10.843, 10.866], [4.671, 5.911, 10.825], [3.606, 0.974, 5.215], [9.051, 11.219, 0.509], [2.029, 10.417, 0.466], [11.305, 7.06, 3.35], [9.137, 3.464, 11.22], [6.426, 1.275, 11.439], [1.178, 4.236, 5.727]], "Ti": [[9.69, 5.174, 3.339], [0.792, 5.23, 10.876], [10.172, 3.316, 9.413], [1.004, 6.023, 2.205], [0.166, 2.655, 2.943], [4.344, 9.264, 7.198], [10.836, 7.752, 10.459], [8.192, 6.255, 8.952], [3.826, 1.609, 6.924], [8.748, 9.793, 11.097], [6.11, 5.582, 0.243]], "Zn": [[1.285, 11.323, 7.69], [9.953, 11.469, 2.242], [4.894, 1.789, 3.966], [6.399, 8.363, 1.944], [0.543, 2.471, 6.268], [4.062, 10.88, 4.731], [9.246, 5.324, 0.014], [2.908, 11.633, 10.814]]}}, "structure_relaxed_by_dft": {"cubic_cell_side_angstrom": 11.534, "positions_angstrom": {"Bi": [[1.461, 8.194, 7.981], [3.46, 4.739, 4.934], [11.468, 5.273, 6.876], [6.58, 3.162, 7.149], [9.36, 8.849, 7.591], [6.132, 8.356, 10.03], [7.023, 7.407, 5.35], [5.708, 11.171, 1.198], [5.84, 0.3, 9.372], [8.165, 2.235, 0.776], [8.9, 7.938, 2.471], [3.228, 3.46, 1.135], [3.408, 8.025, 3.598], [9.228, 2.508, 5.157], [11.226, 11.455, 10.792], [7.251, 11.156, 5.227], [4.011, 5.561, 8.376], [2.005, 2.415, 8.982], [2.425, 8.752, 0.233], [6.628, 4.714, 3.26], [1.602, 0.038, 3.017], [11.493, 8.752, 4.738]], "O": [[10.565, 4.759, 5.02], [5.817, 9.719, 8.343], [4.866, 8.884, 5.451], [4.518, 3.627, 3.398], [4.342, 9.064, 1.951], [9.891, 1.275, 9.611], [4.098, 7.662, 8.093], [10.773, 1.446, 1.554], [0.072, 9.715, 6.9], [11.264, 10.476, 3.336], [11.459, 1.942, 4.258], [0.782, 9.322, 10.38], [1.194, 0.454, 9.33], [1.788, 5.796, 9.13], [0.132, 3.622, 10.04], [8.895, 6.674, 7.143], [2.576, 2.2, 11.05], [1.893, 1.254, 6.871], [1.784, 7.946, 2.142], [7.289, 3.699, 5.251], [5.626, 6.121, 1.495], [9.438, 8.739, 5.253], [7.366, 5.72, 10.485], [4.121, 1.01, 1.672], [10.885, 7.767, 8.603], [9.344, 3.407, 3.121], [8.634, 4.11, 8.355], [5.513, 6.069, 4.534], [10.502, 6.026, 10.349], [8.615, 0.713, 3.992], [2.28, 5.554, 3.16], [1.693, 2.62, 2.304], [8.334, 6.183, 4.103], [7.946, 7.803, 9.178], [7.547, 1.288, 6.529], [1.143, 7.05, 6.182], [7.361, 8.446, 0.704], [10.994, 2.894, 7.515], [2.788, 9.988, 7.364], [7.06, 10.239, 10.478], [2.569, 9.914, 4.125], [4.509, 2.959, 6.213], [6.306, 5.609, 7.803], [4.011, 1.46, 8.478], [9.848, 9.871, 9.973], [1.788, 4.985, 0.524], [4.945, 11.358, 6.487], [9.858, 8.323, 0.408], [11.298, 4.618, 2.1], [6.507, 3.67, 0.847], [5.793, 0.156, 3.751], [0.756, 7.1, 0.048], [6.932, 8.499, 3.501], [8.795, 5.876, 1.746], [4.488, 10.899, 10.828], [4.536, 5.198, 10.381], [3.248, 1.023, 4.69], [8.878, 10.975, 1.042], [1.846, 10.712, 0.927], [11.063, 6.837, 3.129], [9.101, 3.477, 10.936], [6.528, 1.189, 11.33], [1.647, 4.129, 6.139]], "Ti": [[9.932, 5.252, 3.376], [0.731, 5.331, 10.538], [10.07, 2.984, 9.19], [1.027, 6.134, 2.018], [11.407, 2.764, 2.584], [4.448, 9.356, 7.16], [10.928, 8.005, 10.524], [7.967, 5.874, 8.505], [3.765, 1.271, 6.53], [8.59, 9.702, 11.386], [6.0, 5.165, 11.521]], "Zn": [[1.15, 11.152, 7.544], [9.841, 0.024, 2.661], [4.599, 1.73, 3.483], [5.925, 7.967, 1.918], [0.72, 2.444, 5.918], [4.265, 10.748, 4.623], [9.102, 5.35, 11.491], [3.005, 0.431, 11.513]]}}, "run_times": ["r²SCAN response to a field in our DFT code, 8 runs (102 to 104 atoms): 33 to 40 s each on one H100.", "r²SCAN+rVV10 relaxation in our DFT code, 4 runs (102 to 104 atoms): 91 to 183 s each on 8 vCPUs (AMD EPYC, Intel Xeon).", "r²SCAN+rVV10 force constants in our DFT code, along moves proposed by the learned potential PET-MAD-S 1.6, 4 runs (102 to 104 atoms): 148 to 554 s each on 8 vCPUs (AMD EPYC)."]}